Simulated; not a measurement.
{"layers_of": "NH", "formula": "HN", "series": "Only the coverage changes.", "face": "θ-CuAl₂(001)", "about": "Part of a network of reactions for the thermal atomic layer deposition of CuAl2 on itself. The slab was cut from the crystal at rev-vdW-DF2's lattice (a = 6.044, c = 4.870 Å), and is 7.1 Å thick, with its lowest 55% of atoms held and Al outermost. In rev-vdW-DF2 it had the lowest surface energy of 29 endings of 9 low-index faces that aren't polar, each in its smallest cell, at chemical potentials midway between those of the film's equilibria with its two neighbouring solids. In rev-vdW-DF2's tests of this slab with Cl, CO and an adatom, a finer k-mesh than the energies' moved an energy of adsorption by up to 0.07 eV (5.8%), a wider cell (where the site was the same) by 0.02 eV (1.8%), and more held layers by 0.10 eV (8.0%), where the percentages are of those energies' mean size. The film is taken to be this form of the crystal, though it may grow in another, or be amorphous.", "method": "Plane-wave PAW DFT in our DFT code. rev-vdW-DF2 made the structures and vibrations, from starts that learned potentials proposed, and r²SCAN+rVV10, optB88-vdW and RPBE are single points on those structures. optB88-vdW is close kin to rev-vdW-DF2, so their agreement shows little. RPBE has no dispersion, so it binds large fragments too weakly, to the slab and to each other. A star marks what is adsorbed. Energies are electronic, with no zero-point energy unless they say so. PET-MAD ran with D3 dispersion. The slab is Al64Cu24, with its lowest 48 atoms held, in a cell of 1.46 nm² by 22.5 Å, with a dipole correction. Its k-mesh is 3×3 for structures and 3×3 for energies, which are extrapolated from a Gaussian smearing of 0.2 eV. Each energy had a search for lower electronic states. rev-vdW-DF2's also tested for a magnet, and the other methods have spin only where it found one. Each layer is the lowest that was found with every copy whole and touching the slab, and with no atom of the slab over about 1.8 Å from its site. It has to repeat with the cell, so an order that doesn't fit is missed. Copies may not come within bonding distance, of about 1.25 single bonds, except by metal, Si or B atoms, or as bare P. Nothing here tests a layer against breaking up, or against a compound of the film.", "known_errors": ["Against 9 binding energies of H, O and small molecules on Ru, Rh and Ir, derived from measurements, the mean absolute error was 0.33 eV (29% of the mean size) in rev-vdW-DF2, 0.49 (43%) in r²SCAN+rVV10, 0.33 (29%) in optB88-vdW and 0.29 (25%) in RPBE. In rev-vdW-DF2, all of them were too strong. RPBE's error is mostly that of NH₃ and two alkanes, which it binds too weakly or not at all. In rev-vdW-DF2, 7 differences between them of over 0.2 eV (0.61 on average) were 25% off, and 100% had the right sign. So rev-vdW-DF2 missed our pass mark (0.2 eV and 25%, with differences under 50% off and 85% right in sign). Trends between faces are barely tested. No measured case had a halogen, a precursor or a large ligand, or was on Mo or a compound.", "Against the 7 densest layers seen in vacuum on Ru and Rh, the mean absolute error was 0.10 of a layer (17% of the mean size) in rev-vdW-DF2, 0.14 (23%) in r²SCAN+rVV10, 0.10 (17%) in optB88-vdW and 0.08 (14%) in RPBE. Ours end where one more molecule binds by under 30 kT, partly at assumed temperatures, and Cl's and Br's were 56% and 31% too dense in rev-vdW-DF2, though slow sticking may limit the measured ones. Against 2 measured falls of binding with coverage on Ru, the mean absolute error was 0.18 eV (41% of the mean size) in rev-vdW-DF2, 0.15 (34%) in r²SCAN+rVV10, 0.18 (40%) in optB88-vdW and 0.07 (16%) in RPBE. So rev-vdW-DF2 met our pass mark (20% in the layers, and 0.2 eV and 50% in the falls). No measured case was of a large ligand, or on Mo or a compound.", "For 42 random fragments and faces, a search twice as long from another seed differed by 0.010 eV a copy on average over 216 counts (4% of their mean change with coverage), and 0.24 at worst, where no atom of the slab had moved by over 0.8 Å. Where one had, it was 0.037 eV a copy on average over 69 counts (11% of their mean change with coverage), and 0.23 at worst.", "In 54 random cases with no spin in the narrower cells, VASP's r²SCAN+rVV10 gave the changes in a copy's mean energy with coverage within 0.011 eV of this program's on average (2.4% of their mean size), and 0.05 eV at worst."], "search": "At each count the learned potential PET-MAD began 80 to 96 relaxations, of ordered and random arrangements and of changes to the lowest. Another learned potential also ranked the lowest, with short anneals. DFT relaxed up to 4 of each count, and a lower one may exist.", "reaction": "NH3(g) → NH* + H2(g)", "how_to_read": "A further copy's energy is the mean for those added since the row before. Structures have z from the clean slab's highest atom. Distances between copies leave out H. Only the last listed copy vibrates, with everything else still, and it needn't be a typical one.", "clean_face_in_rev-vdW-DF2": {"sides_Å": [[12.09, 0.0], [0.0, 12.09]], "repeats_of_its_smallest_cell": 4, "work_function_eV": 4.06, "highest_atoms_Å": "Al 0.95 2.08 -2.29; Al 0.95 8.12 -2.29; Al 6.99 2.08 -2.29; Al 6.99 8.12 -2.29; Al 2.08 5.10 -2.29; Al 2.08 11.14 -2.29; Al 8.12 5.10 -2.29; Al 8.12 11.14 -2.29; Al 3.97 0.94 -2.29; Al 3.97 6.99 -2.29; Al 10.01 0.95 -2.29; Al 10.01 6.99 -2.29; Al 5.10 3.97 -2.29; Al 5.10 10.01 -2.29; Al 11.14 3.97 -2.29; Al 11.14 10.01 -2.29; Cu 3.02 3.02 -0.98; Cu 3.02 9.07 -0.98; Cu 9.07 3.02 -0.98; Cu 9.07 9.07 -0.98; Cu 0.00 0.00 -0.98; Cu 0.00 6.04 -0.98; Cu 6.05 0.00 -0.98; Cu 6.04 6.05 -0.98; Al 3.95 5.12 0.00; Al 3.95 11.16 0.00; Al 9.99 5.12 0.00; Al 9.99 11.16 0.00; Al 5.12 2.09 0.00; Al 5.12 8.14 0.00; Al 11.16 2.09 0.00; Al 11.16 8.14 0.00; Al 0.93 3.95 0.00; Al 0.92 9.99 0.00; Al 6.97 3.95 0.00; Al 6.97 9.99 0.00; Al 2.10 0.93 0.00; Al 2.10 6.97 0.00; Al 8.14 0.93 0.00; Al 8.14 6.97 0.00"}, "layers": [{"copies": 1, "per_nm²": 0.7, "each_further_copy_eV": {"rev-vdW-DF2": -1.33, "r²SCAN+rVV10": -1.44, "optB88-vdW": -1.46, "RPBE": -0.96, "range": "0.50 eV, 39% of their mean size (0.13 eV without RPBE)", "signs": "agree"}, "in_rev-vdW-DF2": {"copies_by_their_bonds": {"N to 3 Al": 1}, "bonds_to_the_slab_Å": {"N–Al": "1.93 to 2.02"}, "mean_bader_charge_e": -1.67, "work_function_eV": 3.85, "largest_move_of_a_slab_atom_Å": 0.54, "the_last_copy's_wavenumbers_cm-1": "344 433 480 747 751 3367", "structure_Å": "N 2.56 -0.46 1.09; H 2.69 -0.33 2.10"}}, {"copies": 4, "per_nm²": 2.7, "each_further_copy_eV": {"rev-vdW-DF2": -1.54, "r²SCAN+rVV10": -1.66, "optB88-vdW": -1.67, "RPBE": -1.11, "range": "0.56 eV, 37% of their mean size (0.13 eV without RPBE)", "signs": "agree"}, "mean_of_all_copies_eV": {"rev-vdW-DF2": -1.49, "r²SCAN+rVV10": -1.6, "optB88-vdW": -1.62, "RPBE": -1.07}, "in_rev-vdW-DF2": {"copies_by_their_bonds": {"N to 3 Al": 4}, "bonds_to_the_slab_Å": {"N–Al": "1.95 to 2.00"}, "to_the_nearest_other_copy_Å": "3.56", "mean_bader_charge_e": -1.67, "work_function_eV": 3.24, "largest_move_of_a_slab_atom_Å": 0.65, "the_last_copy's_wavenumbers_cm-1": "355 433 465 719 809 3336", "structure_Å": "N 6.61 2.77 1.11; H 6.33 2.78 2.10; N 6.61 8.81 1.12; H 6.33 8.82 2.10; N 8.50 5.79 1.11; H 8.79 5.80 2.10; N 8.50 11.83 1.11; H 8.79 11.84 2.10"}}, {"copies": 8, "per_nm²": 5.5, "each_further_copy_eV": {"rev-vdW-DF2": -1.53, "r²SCAN+rVV10": -1.66, "optB88-vdW": -1.66, "RPBE": -1.11, "range": "0.55 eV, 37% of their mean size (0.13 eV without RPBE)", "signs": "agree"}, "mean_of_all_copies_eV": {"rev-vdW-DF2": -1.51, "r²SCAN+rVV10": -1.63, "optB88-vdW": -1.64, "RPBE": -1.09}, "in_rev-vdW-DF2": {"copies_by_their_bonds": {"N to 3 Al": 8}, "bonds_to_the_slab_Å": {"N–Al": "1.92 to 1.98"}, "to_the_nearest_other_copy_Å": "3.50", "mean_bader_charge_e": -1.69, "work_function_eV": 2.47, "largest_move_of_a_slab_atom_Å": 0.71, "the_last_copy's_wavenumbers_cm-1": "361 445 475 707 774 3349", "structure_Å": "N 8.86 5.48 1.12; H 8.88 5.75 2.11; N 2.82 11.52 1.12; H 2.83 11.79 2.11; N 8.50 11.88 1.12; H 8.77 11.90 2.11; N 2.46 5.84 1.12; H 2.73 5.86 2.11; N 0.59 8.80 1.11; H 0.30 8.82 2.10; N 6.63 2.75 1.11; H 6.35 2.77 2.10; N 11.82 3.61 1.11; H 11.84 3.32 2.10; N 5.77 9.65 1.11; H 5.79 9.37 2.10"}}, {"copies": 9, "per_nm²": 6.2, "each_further_copy_eV": {"rev-vdW-DF2": -0.45, "r²SCAN+rVV10": -0.44, "optB88-vdW": -0.58, "RPBE": 0.05, "range": "0.63 eV, 166% of their mean size (0.14 eV without RPBE)", "signs": "differ, but only by RPBE's"}, "mean_of_all_copies_eV": {"rev-vdW-DF2": -1.39, "r²SCAN+rVV10": -1.5, "optB88-vdW": -1.52, "RPBE": -0.96}, "in_rev-vdW-DF2": {"copies_by_their_bonds": {"N to 3 Al": 8, "N to 2 Al and 1 Cu": 1}, "bonds_to_the_slab_Å": {"N–Al": "1.87 to 1.99", "N–Cu": "2.20"}, "to_the_nearest_other_copy_Å": "2.87 to 3.53", "mean_bader_charge_e": -1.67, "work_function_eV": 2.52, "largest_move_of_a_slab_atom_Å": 0.74, "the_last_copy_is_bonded": "N to 3 Al", "the_last_copy's_wavenumbers_cm-1": "380 458 480 726 753 3358", "structure_Å": "N 8.50 11.81 1.12; H 8.84 11.88 2.10; N 2.48 5.84 1.12; H 2.75 5.86 2.11; N 8.85 5.49 1.16; H 8.90 5.66 2.17; N 0.66 8.81 1.10; H 0.33 8.81 2.08; N 6.65 2.73 1.12; H 6.36 2.75 2.10; N 11.81 3.63 1.11; H 11.83 3.35 2.10; N 8.27 8.69 0.98; H 9.04 8.79 1.65; N 5.60 9.71 1.14; H 5.57 9.40 2.12; N 2.79 -0.50 1.12; H 2.83 -0.25 2.12"}}, {"copies": 10, "per_nm²": 6.8, "mean_of_all_copies_eV": {"rev-vdW-DF2": -1.31, "r²SCAN+rVV10": -1.41, "optB88-vdW": -1.44, "RPBE": -0.87}, "in_rev-vdW-DF2": {"copies_by_their_bonds": {"N to 3 Al": 8, "N to 2 Al and 1 Cu": 2}, "bonds_to_the_slab_Å": {"N–Al": "1.85 to 1.98", "N–Cu": "2.20 to 2.22"}, "to_the_nearest_other_copy_Å": "2.96 to 3.47", "mean_bader_charge_e": -1.66, "work_function_eV": 2.48, "largest_move_of_a_slab_atom_Å": 0.83, "the_last_copy_is_bonded": "N to 2 Al and 1 Cu", "the_last_copy's_wavenumbers_cm-1": "267 419 579 611 892 3327", "structure_Å": "N 9.61 8.21 0.95; H 9.43 8.83 1.75; N 2.45 5.79 1.12; H 2.72 5.79 2.11; N 2.75 11.58 1.13; H 2.78 11.84 2.12; N 8.83 5.27 1.19; H 8.89 5.37 2.21; N 8.51 11.96 1.12; H 8.81 11.99 2.11; N 11.81 3.56 1.10; H 11.84 3.27 2.09; N 5.71 9.96 1.18; H 5.74 9.64 2.16; N 6.57 2.72 1.10; H 6.32 2.76 2.10; N 0.67 8.76 1.16; H 0.44 8.78 2.16; N 6.51 7.13 0.84; H 6.16 6.62 1.66"}}, {"copies": 12, "per_nm²": 8.2, "mean_of_all_copies_eV": {"rev-vdW-DF2": -1.18, "r²SCAN+rVV10": -1.28, "optB88-vdW": -1.31, "RPBE": -0.72}, "in_rev-vdW-DF2": {"copies_by_their_bonds": {"N to 3 Al": 8, "N to 2 Al and 1 Cu": 4}, "bonds_to_the_slab_Å": {"N–Al": "1.86 to 1.99", "N–Cu": "2.12 to 2.18"}, "to_the_nearest_other_copy_Å": "2.91 to 3.14", "mean_bader_charge_e": -1.61, "work_function_eV": 2.5, "largest_move_of_a_slab_atom_Å": 0.78, "the_last_copy_is_bonded": "N to 3 Al", "the_last_copy's_wavenumbers_cm-1": "370 439 495 731 815 3313", "structure_Å": "N 6.68 8.86 1.15; H 6.41 8.93 2.14; N 0.56 2.85 1.10; H 0.25 2.93 2.08; N 0.66 8.71 1.19; H 0.38 8.75 2.19; N 3.50 2.35 0.88; H 3.46 3.07 1.61; N 3.60 8.41 0.85; H 3.54 9.13 1.58; N 8.42 11.88 1.13; H 8.72 11.89 2.11; N 2.46 5.70 1.12; H 2.80 5.68 2.09; N 2.35 11.77 1.11; H 2.71 11.79 2.08; N 9.61 8.35 0.89; H 9.58 9.09 1.61; N 6.60 2.78 1.14; H 6.34 2.80 2.14; N 11.48 11.37 0.85; H 11.55 12.05 1.62; N 8.46 5.68 1.14; H 8.80 5.62 2.11"}}, {"copies": 16, "per_nm²": 10.9, "mean_of_all_copies_eV": {"rev-vdW-DF2": -1.17, "r²SCAN+rVV10": -1.22, "optB88-vdW": -1.33, "RPBE": -0.7}, "in_rev-vdW-DF2": {"copies_by_their_bonds": {"N to 3 Al": 11, "N to 2 Al and 1 Cu": 4, "N to 2 Al": 1}, "bonds_to_the_slab_Å": {"N–Al": "1.83 to 2.06", "N–Cu": "2.05 to 2.15"}, "to_the_nearest_other_copy_Å": "2.89 to 3.10", "mean_bader_charge_e": -1.61, "work_function_eV": 2.45, "largest_move_of_a_slab_atom_Å": 1.38, "the_last_copy_is_bonded": "N to 3 Al", "the_last_copy's_wavenumbers_cm-1": "394 442 495 778 891 3259", "structure_Å": "N 0.29 11.80 1.88; H 0.38 11.72 2.91; N 0.42 2.74 1.37; H 0.36 2.87 2.39; N 6.98 11.89 0.82; H 6.26 11.93 1.55; N 3.43 4.20 1.51; H 3.52 4.53 2.49; N 6.22 2.68 1.19; H 6.31 3.02 2.16; N 0.25 8.72 1.21; H 0.27 8.68 2.24; N 6.53 8.78 1.16; H 6.32 8.74 2.18; N 0.84 5.77 0.83; H 0.12 5.75 1.56; N 9.57 1.32 1.57; H 9.48 1.26 2.60; N 3.49 7.22 1.03; H 3.54 7.04 2.05; N 6.95 5.73 0.83; H 6.33 5.79 1.66; N 9.59 10.31 1.55; H 9.57 10.33 2.59; N 10.20 4.45 1.76; H 9.48 4.52 2.48; N 9.47 7.21 1.30; H 9.47 6.91 2.29; N 2.81 10.24 0.70; H 3.21 9.78 1.52; N 3.18 1.03 1.29; H 3.29 0.60 2.23"}}, {"copies": 17, "per_nm²": 11.6, "mean_of_all_copies_eV": {"rev-vdW-DF2": -1.09, "r²SCAN+rVV10": -1.14, "optB88-vdW": -1.24, "RPBE": -0.6}, "in_rev-vdW-DF2": {"copies_by_their_bonds": {"N to 3 Al": 11, "N to 2 Al and 1 Cu": 5, "N to 2 Al": 1}, "bonds_to_the_slab_Å": {"N–Al": "1.82 to 2.06", "N–Cu": "1.97 to 2.17"}, "to_the_nearest_other_copy_Å": "2.55 to 3.11", "mean_bader_charge_e": -1.6, "work_function_eV": 2.52, "largest_move_of_a_slab_atom_Å": 1.37, "the_last_copy_is_bonded": "N to 3 Al", "the_last_copy's_wavenumbers_cm-1": "367 409 457 797 908 3195", "structure_Å": "N 6.20 2.52 1.19; H 6.31 2.89 2.15; N 6.82 5.56 0.80; H 6.21 5.65 1.63; N 0.87 5.68 0.81; H 0.13 5.73 1.52; N 3.20 0.94 1.49; H 3.26 0.76 2.50; N 0.49 2.62 1.38; H 0.30 2.78 2.39; N 6.75 8.54 1.30; H 6.76 8.46 2.33; N 0.18 8.59 1.16; H 0.25 8.69 2.18; N 7.05 11.72 0.81; H 6.35 11.74 1.56; N 0.23 11.64 1.89; H 0.42 11.39 2.88; N 2.47 10.23 0.47; H 2.66 9.78 1.39; N 9.88 3.90 0.75; H 9.24 3.85 1.55; N 4.57 10.20 1.92; H 5.38 10.36 2.52; N 9.49 6.88 1.18; H 9.46 6.49 2.14; N 9.58 1.18 1.45; H 9.53 1.38 2.46; N 9.59 10.07 1.68; H 9.56 10.06 2.71; N 3.47 4.15 1.52; H 3.55 4.43 2.52; N 3.48 7.20 1.19; H 3.38 6.97 2.20"}}, {"copies": 18, "per_nm²": 12.3, "mean_of_all_copies_eV": {"rev-vdW-DF2": -0.95, "r²SCAN+rVV10": -1.03, "optB88-vdW": -1.09, "RPBE": -0.44}, "in_rev-vdW-DF2": {"copies_by_their_bonds": {"N to 3 Al": 11, "N to 2 Al and 1 Cu": 7}, "bonds_to_the_slab_Å": {"N–Al": "1.82 to 2.04", "N–Cu": "2.00 to 2.15"}, "to_the_nearest_other_copy_Å": "2.56 to 2.94", "mean_bader_charge_e": -1.58, "work_function_eV": 2.4, "largest_move_of_a_slab_atom_Å": 1.02, "the_last_copy_is_bonded": "N to 2 Al and 1 Cu", "the_last_copy's_wavenumbers_cm-1": "340 450 652 698 892 3354", "structure_Å": "N 5.13 9.55 1.29; H 5.31 9.48 2.30; N 9.98 0.30 1.23; H 9.71 0.14 2.21; N 6.44 6.94 0.66; H 6.20 6.26 1.40; N 8.33 5.16 1.37; H 8.46 4.94 2.37; N 0.81 5.58 0.77; H 0.18 6.06 1.43; N 8.24 2.48 0.68; H 8.93 2.69 1.41; N 3.77 6.38 1.11; H 3.48 6.34 2.10; N 1.96 8.43 0.59; H 2.49 8.59 1.46; N 4.03 0.74 1.04; H 4.07 0.80 2.07; N 2.20 11.04 1.45; H 2.19 10.98 2.48; N 11.06 3.50 1.26; H 10.98 3.43 2.29; N 0.87 1.78 1.61; H 0.85 1.70 2.64; N 5.56 3.48 1.08; H 5.59 3.23 2.08; N 2.78 3.62 0.88; H 3.10 2.84 1.45; N 10.27 6.83 1.17; H 10.40 6.91 2.19; N 11.44 9.60 1.12; H 11.44 9.43 2.13; N 8.28 8.95 1.00; H 8.97 9.42 1.60; N 6.99 11.77 0.78; H 6.43 12.15 1.55"}}, {"copies": 19, "per_nm²": 13.0, "mean_of_all_copies_eV": {"rev-vdW-DF2": -0.9, "r²SCAN+rVV10": -0.95, "optB88-vdW": -1.05, "RPBE": -0.38}, "in_rev-vdW-DF2": {"copies_by_their_bonds": {"N to 3 Al": 11, "N to 2 Al and 1 Cu": 6, "N to 2 Al": 2}, "bonds_to_the_slab_Å": {"N–Al": "1.81 to 2.02", "N–Cu": "2.00 to 2.19"}, "to_the_nearest_other_copy_Å": "2.52 to 3.06", "mean_bader_charge_e": -1.58, "work_function_eV": 2.74, "largest_move_of_a_slab_atom_Å": 1.72, "the_last_copy_is_bonded": "N to 3 Al", "the_last_copy's_wavenumbers_cm-1": "472 475 510 767 856 3262", "structure_Å": "N 6.49 2.57 1.14; H 6.52 2.68 2.17; N 6.54 8.30 1.41; H 6.37 8.19 2.42; N 4.14 3.95 1.92; H 3.20 4.04 2.33; N 3.70 7.01 1.52; H 3.38 7.14 2.49; N 9.06 3.91 0.81; H 9.18 3.30 1.63; N 9.44 7.04 1.25; H 9.48 7.15 2.28; N 2.10 5.01 -0.10; H 2.93 4.51 0.28; N 4.86 10.17 1.55; H 4.67 10.20 2.56; N 3.49 0.89 1.39; H 3.41 0.67 2.40; N 6.71 12.00 0.82; H 5.94 12.38 1.38; N 8.56 9.98 0.72; H 8.88 9.23 1.35; N 11.63 5.11 2.12; H 11.52 4.56 2.98; N 9.62 0.80 1.13; H 9.61 0.74 2.16; N 2.45 9.92 0.56; H 2.58 9.41 1.44; N 0.38 2.58 1.11; H 0.19 2.53 2.13; N 0.47 7.28 0.64; H 0.28 6.76 1.53; N 11.22 9.79 1.18; H 11.35 9.72 2.20; N 0.67 12.07 0.71; H 0.04 12.23 1.51; N 6.76 5.53 1.85; H 7.05 5.35 2.83"}}], "denser_layers": "With 20 copies PET-MAD's relaxations left no such layer: two copies came within bonding distance (57 starts); one of the slab's atoms left its site (7 starts). DFT didn't try that count. So the last row is where the search ended, and a real layer may saturate before or after it.", "unevenness": "In rev-vdW-DF2 these counts lie above patches of a thinner and a denser layer: 9 (0.38 eV a cell), 10 (0.66 eV a cell), 12 (1.22 eV a cell), 18 (0.60 eV a cell). Either the copies gather into islands, or the denser layer rebuilds the face, or the cell or the search missed a lower arrangement.", "lower_structures": ["In rev-vdW-DF2, with 18 in the cell, a start in which one of the slab's atoms left its site ended 0.96 eV a cell lower, so that layer is at best metastable."], "whether_the_methods_agree_on_further_copies": {"margin_eV": 0.05, "on_each_member's_sign": {"agree": 3, "disagree": 1}, "on_each_pair's_order": {"agree": 5, "disagree": 0, "too_close_to_tell": 1}}, "doubts": ["Some of these results are doubtful; see the notes after them."], "notes_on_the_results": {"doubts": ["With 10, 16, 17, 18, 19 in the cell, atoms of the slab move by up to 1.7 Å, which the listed structures don't show. So those energies include a lifting of atoms or a rebuilding of the face, which wasn't searched for itself. They can lie several eV a cell above the lowest, so no further copy's energy is listed between such a row and the next."]}, "run_times": ["a search for a fragment's layers with the learned potential PET-MAD (128 atoms): 2,269 s on 16 vCPUs (AMD EPYC).", "anneals by molecular dynamics, and relaxations with a learned potential, and not DFT, 10 runs (90 to 126 atoms): 92 to 104 s each on one shared H100.", "relaxations with a learned potential, and not DFT, 10 runs (90 to 126 atoms): 1 to 2 s each on one shared H100.", "rev-vdW-DF2 relaxation of a slab in our DFT code, 40 runs (88 to 126 atoms): 45 to 317 s each on 16 vCPUs (AMD EPYC).", "rev-vdW-DF2 single point on a slab in our DFT code, with a search for lower electronic states, 12 runs (88 to 126 atoms): 23 to 282 s each on 16 vCPUs (AMD EPYC).", "r²SCAN+rVV10 single point on a slab in our DFT code, with a search for lower electronic states, 11 runs (88 to 126 atoms): 96 to 141 s each on 16 vCPUs (AMD EPYC).", "optB88-vdW single point on a slab in our DFT code, with a search for lower electronic states, 11 runs (88 to 126 atoms): 29 to 52 s each on 16 vCPUs (AMD EPYC).", "RPBE single point on a slab in our DFT code, with a search for lower electronic states, 11 runs (88 to 126 atoms): 28 to 43 s each on 16 vCPUs (AMD EPYC).", "rev-vdW-DF2 force constants of an adsorbate by finite differences in our DFT code, 10 runs (90 to 126 atoms): 220 to 338 s each on 16 vCPUs (AMD EPYC)."]}